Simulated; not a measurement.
{"formula": "Zn3In2S6", "space_group": "P3m1", "property": "the gap in a hybrid whose exact exchange follows the crystal's screening at every distance", "method": {"name": "a range-separated dielectric-dependent hybrid, starting from the crystal as relaxed in r²SCAN+rVV10", "program": "dft", "run_in": "DD-RSH-CAM with spin–orbit coupling", "in_general": "DD-RSH-CAM (Chen et al., 2018, Phys. Rev. Materials 2, 073803) has full exact exchange at short range, and at long range a share 1/ε∞, by r²SCAN. Elements beyond Ni bring spin–orbit coupling, except beside some lanthanides. Zero-point motion is omitted. On 37 semiconductors without O or Cu, at measured cells, its mean error was 0.16 eV, and plain HSE06's 0.22. Many oxides' gaps are 0.5 to 1 eV too wide. The DFT code gives the permittivity, the screening and the levels. Our own scripts fit the range, and find the band edges, taking levels between the k-mesh's points from a like hybrid of shorter range."}, "structure": {"cell": {"a": 3.859, "c": 18.157}, "sites": [["Zn", "1a", 0, 0, 0], ["Zn", "1a", 0, 0, 0.4221], ["Zn", "1b", "1/3", "2/3", 0.5892], ["In", "1b", "1/3", "2/3", 0.1845], ["In", "1c", "2/3", "1/3", 0.7957], ["S", "1a", 0, 0, 0.2401], ["S", "1a", 0, 0, 0.556], ["S", "1a", 0, 0, 0.8764], ["S", "1b", "1/3", "2/3", 0.0461], ["S", "1b", "1/3", "2/3", 0.3847], ["S", "1b", "1/3", "2/3", 0.7232]], "relaxed_in": "r²SCAN+rVV10", "starting_structure": "a calculated one from the Materials Project"}, "values": {"band_gap_by_DD-RSH-CAM_in_eV": 1.1, "excess_of_the_least_direct_gap_over_the_band_gap_by_DD-RSH-CAM_in_eV": 0, "electronic_permittivity_by_r²SCAN": 7.3, "inverse_range_of_the_screening_in_Å⁻¹": 1.24}, "notes_on_the_results": {"notes": ["The DFT code calculated the crystal as relaxed in r²SCAN+rVV10, with no atom moved, and made its orbitals self-consistent in the dielectric-dependent hybrid DD-RSH-CAM. Here its share of exact exchange falls from 100% at short range to 13.7% at long range, and the rest is PBE's. The share is half way down when two electrons are 0.38 Å apart.", "The share at long range is the inverse of the electronic permittivity, which by perturbation theory in r²SCAN is 7.30, the mean of the principal values 7.09, 7.09 and 7.71.", "The inverse range, μ = 1.24 Å⁻¹, is fitted to the screening, as calculated at 972 wavevectors in the random-phase approximation on r²SCAN's bands.", "Band gap in DD-RSH-CAM, with spin–orbit coupling: 1.10 eV, direct, at Γ. Without the coupling the band gap is 1.13 eV. The change that the coupling makes was found on a coarser k-mesh."]}, "run_times": {"this_calculation": ["r²SCAN DFPT permittivity and Born charges with their ground state (11 atoms, 200 k-points, 200-point k-mesh for the density and further k-points of its own for the field's response): 32 s on 16 vCPUs (AMD EPYC).", "RPA@r²SCAN dielectric matrix at one q-point with its ground state (11 atoms, 4 k-points, 977 empty bands, 150 eV screening cutoff): 9 s on 16 vCPUs (AMD EPYC).", "DD-RSH-CAM single point, 2 runs (11 atoms): 42 s (36 k-points) and 1.7 min (98 k-points) on 16 vCPUs (Intel Xeon).", "DD-RSH-CAM's screened stand-in single point with band energies, 2 runs (11 atoms, bands at 1 k-point): 82 s (98 k-points) and 85 s (36 k-points) on 16 vCPUs.", "r²SCAN+SOC single point with band energies (11 atoms, 98 k-points, with a search for the band edges over many further k-points): 8 s on 16 vCPUs (AMD EPYC).", "DD-RSH-CAM+SOC single point (11 atoms, 36 k-points): 2.2 min on 16 vCPUs (AMD EPYC).", "DD-RSH-CAM's screened stand-in+SOC single point with band energies (11 atoms, 36 k-points, bands at 1 k-point): 2.4 min on 16 vCPUs (AMD EPYC).", "Together these used 2.8 vCPU-hours."]}}